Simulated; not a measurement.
{"formula": "CeAg2In", "space_group": "Fm-3m", "property": "magnetic moments under pressure", "method": {"name": "r²SCAN, from cells of slightly less and more volume with the shape and atoms relaxed, at 0 K", "program": "dft", "known_error": "In our tests of r²SCAN on three strongly magnetic metals, the net moment's fall with pressure was within 12% of the measured one in two of them, but three times too small in YFe₂, and in 29 crystals whose d ln m/d ln V was 1 or more, another meta-GGA found no magnetic order in half, and typically differed by a factor of two in the rest."}, "notes": ["The remaining notes are on the crystal's structure and ground state.", "r²SCAN leaves the 4f electron of trivalent Ce at the Fermi level, which can make an insulator a metal. A partly filled 4f shell has several states in r²SCAN, and a calculation can end in one that is up to 0.1 eV per atom above the lowest.", "r²SCAN can give a metal moments that are too large, or that the real one lacks, and can choose the wrong order."], "caution": "Some of these results are doubtful; see the notes after them.", "structure": {"cell": {"a": 7.136}, "sites": [["Ce", "4a", 0, 0, 0], ["Ag", "8c", 0.25, 0.25, 0.25], ["In", "4b", 0.5, 0.5, 0.5]], "relaxed_in": "r²SCAN", "starting_structure": "a measured one from the Crystallography Open Database"}, "values": {"log_moment_slope_with_log_volume": null, "hydrostatic_bulk_modulus_GPa": null}, "ground_state": {"method": "r²SCAN", "program": "dft", "energy_above_hull_meV_per_atom": 0, "magnetic_order": "antiferromagnetic", "kind_of_order_is_decided_in_this_method": false}, "notes_on_the_results": {"notes": ["The moments end in another state, even with no strain, so the numbers that follow may be far off, and don't count as results. With 2% less and more volume (steps of 0.02 in ln V), and the shape and atoms relaxed, in the same magnetic order, the pressure changes by +1.52 and −1.38 GPa, which is a bulk modulus of 72.5 GPa. The integral of the spin density's size, which is 0.29 μB per atom, changes by −1.09% when squeezed and by +0.93% when stretched, but some spins turn over, so no slope is given.", "Its elastic constants didn't settle whether the structure is mechanically stable, and these results are for it with its symmetry kept.", "The remaining notes are on the crystal's structure and ground state.", "The magnetic order is undecided, since the states that were compared may fill their orbitals differently."]}, "run_times": {"this_property": ["r²SCAN relaxation in a fixed cell, 5 runs (8 atoms, 490 k-points, spin-polarised, 1 step): 30 to 52 s each on 16 vCPUs (AMD EPYC), summing to 3.1 min."]}}